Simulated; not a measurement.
{"formula": "Sc2Pd9Sb", "space_group": "P4/mmm", "property": "Bader charges", "method": {"name": "r²SCAN, with Bader's analysis of the density", "program": "our DFT code", "known_error": "In our tests on over 100 crystals, our DFT code's and VASP's mean charges of an element differed by 0.01 e in the median, and by about 0.3 e at most, in perchlorates, where our DFT code's match a calculation with all the electrons."}, "notes": ["Sites are numbered by element in the order of the structure's list, and are given only where an element's atoms differ by 0.05 e or more.", "A Bader charge is not an oxidation state: in a salt it's usually smaller, and in an alloy it also counts how the atoms share the space.", "Our own script averages the atoms' charges, and gives any maximum of the density on a bond between two like atoms of a non-metal or metalloid to those atoms.", "Electrons between the atoms, as in an electride, count as an atom's unless the density has a maximum there.", "The values leave out spin–orbit coupling."], "structure": {"cell": {"a": 3.99, "c": 11.944}, "sites": [["Sc", "2g", 0, 0, 0.3378], ["Pd", "1c", 0.5, 0.5, 0], ["Pd", "2e", 0, 0.5, 0.5], ["Pd", "2h", 0.5, 0.5, 0.3322], ["Pd", "4i", 0, 0.5, 0.1675], ["Sb", "1a", 0, 0, 0]], "relaxed_in": "r²SCAN", "starting_structure": "a calculated one from the Alexandria database"}, "values": {"mean_charges_e": {"Sc": 1.67, "Pd": -0.45, "Sb": 0.68}, "charges_of_unlike_sites_e": {"Pd1": -0.24, "Pd2": -0.58, "Pd3": -0.54, "Pd4": -0.38}, "mean_basin_volumes_Å3": {"Sc": 9.9, "Pd": 17.1, "Sb": 16.9}}, "ground_state": {"method": "r²SCAN", "program": "our DFT code", "energy_above_hull_meV_per_atom": 3, "magnetic_order": "none"}, "run_times": {"this_property": ["Our DFT code, r²SCAN single point with Bader charges (12 atoms, 486 k-points): 35 s on 4 vCPUs (AMD EPYC)."]}}